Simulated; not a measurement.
{"formula": "V5Al2", "space_group": "C2/m", "property": "electric field gradients and quadrupole couplings", "method": {"name": "r²SCAN", "program": "dft", "known_error": "In our tests on 74 crystals, none a known magnet or with a U, 83 quadrupole couplings lay typically 10% from the measured ones, but small ones can be far off, and in four salts with nearly degenerate d orbitals Fe's Mössbauer splittings were mostly 1.6 to 3 times too large."}, "notes": ["The gradients are for atoms at rest. Vzz is the tensor's principal value of largest size. A coupling is the size of eQVzz/h, for the isotope's tabulated quadrupole moment Q (Stone, IAEA, INDC(NDS)-0833, 2021). A site's number counts its element's sites in the structure's order.", "The gradients are those of the magnetic state, whose order, uneven filling of the orbitals or slight distortion can give a site a gradient or an asymmetry that the structure's symmetry forbids. Where it makes a site's atoms differ, the largest is given. An NQR line leaves out the hyperfine field of that order, which would split it.", "The remaining notes are on the crystal's structure and ground state.", "r²SCAN can give a metal moments that are too large, or that the real one lacks, and can choose the wrong order."], "caution": "Some of these results are doubtful; see the notes after them.", "values": {"sites": {"V1": {"Vzz_1e21_V_per_m2": 2.87, "asymmetry": 0.19, "isotope": "51V", "quadrupole_coupling_size_MHz": 3.61, "highest_NQR_line_MHz": 0.77}, "V2": {"Vzz_1e21_V_per_m2": 0.73, "asymmetry": 0.76, "isotope": "51V", "quadrupole_coupling_size_MHz": 0.922, "highest_NQR_line_MHz": 0.185}, "V3": {"Vzz_1e21_V_per_m2": 3.38, "asymmetry": 0.55, "isotope": "51V", "quadrupole_coupling_size_MHz": 4.25, "highest_NQR_line_MHz": 0.883}, "Al": {"Vzz_1e21_V_per_m2": -1.47, "asymmetry": 0.62, "Vzz_axis": "at 45° to its shortest bond (to V)", "isotope": "27Al", "quadrupole_coupling_size_MHz": 5.22, "highest_NQR_line_MHz": 1.47}}}, "structure": {"cell": {"a": 9.171, "b": 3.224, "c": 6.75, "beta": 97.73}, "sites": [["V", "2a", 0, 0, 0], ["V", "4i", 0.1469, 0, 0.4209], ["V", "4i", 0.3057, 0, 0.8679], ["Al", "4i", 0.4182, 0, 0.284]], "relaxed_in": "r²SCAN", "starting_structure": "a calculated one from the Alexandria database"}, "ground_state": {"method": "r²SCAN", "program": "dft", "energy_above_hull_meV_per_atom": 88, "magnetic_order": "antiferromagnetic"}, "notes_on_the_results": {"notes": ["By Löwdin's projections, Al's p orbital along the axis of Vzz holds 0.97 electrons, and the two across it 0.86 each on average. These counts move charge from anions to cations, so they compare only between sites with like neighbours, and to about 0.03 electron. In our tests an imbalance of under 0.2 electron followed the gradient poorly.", "At V1, V2 and V3, a coarser mesh of k-points may change the gradient by up to a quarter, or by 0.04 × 10²¹ V/m² where it is small."]}, "run_times": {"this_property": ["r²SCAN single point with electric field gradients, 2 runs (7 atoms, spin-polarised): 3.0 min (1,920 k-points) and 3.9 min (4,056 k-points) on 16 vCPUs.", "r²SCAN single point (7 atoms, 960 k-points, spin-polarised): 67 s on 16 vCPUs (AMD EPYC).", "Together these used 2.1 vCPU-hours."]}}